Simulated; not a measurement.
{"formula": "TiFe2Co3", "space_group": "Cmmm", "property": "magnetic ground state among collinear orders", "method": {"name": "r²SCAN", "program": "dft", "known_error": "On metals of V to Ni other than oxides and halides in our tests, it told rightly whether a magnet has a net moment or is an antiferromagnet in 82 of 96, made strong magnets' net moments 14% too large on average, and gave moments to 13 of 22 that have no magnetic order. Its competing phases and elements may have used any of our builds. Put on one zero, their energies agreed within 0.13 meV per atom in nine of ten, but about one magnetic run in fifty ended in another state."}, "notes": ["The moments are spins alone, and a site's is that within a sphere whose radius is about 0.4 of its atom's shortest bond.", "A label such as Fe1 counts that element's sites, in the structure's order.", "The polarisation is averaged over about 0.1 eV.", "Moments that are too large can reverse the polarisation's sign, as they do in iron.", "r²SCAN puts the magnetic metals Cr, Fe and Co too low in energy beside many of their compounds, so one that has been made can seem unstable, most of all where that element is among its competing phases.", "In our tests r²SCAN made most magnetic metals' net moments too large, a few by over half. A weak moment can be several times too large, and even a large one may not be real."], "caution": "Some of these results are doubtful; see the notes after them.", "structure": {"cell": {"a": 4.085, "b": 12.296, "c": 5.765}, "sites": [["Ti", "4i", 0, 0.3367, 0], ["Fe", "2a", 0, 0, 0], ["Fe", "2d", 0, 0, 0.5], ["Fe", "4j", 0, 0.3313, 0.5], ["Co", "4l", 0, 0.5, 0.2595], ["Co", "8n", 0, 0.1648, 0.258]], "relaxed_in": "r²SCAN", "starting_structure": "a calculated one from the Alexandria database"}, "values": {"magnetic_order": "ferromagnetic", "kind_of_order_is_decided_in_this_method": true, "net_moment_μB_per_formula_unit": 10.56, "magnetisation_T": 1.7, "site_moments_μB": {"Ti": -0.32, "Fe1": 3.16, "Fe2": 3.13, "Fe3": 3.15, "Co1": 1.78, "Co2": 1.76}, "spin_polarisation_at_fermi_level_percent": 26, "list_of_orders": [{"order": "parallel spins", "energy_meV_per_magnetic_atom": 0}, {"order": "spins opposed in none of the Co2–Fe2 pairs at 2.46 Å, none of the Co1–Fe2 pairs at 2.47 Å, 1/3 of the Co2–Fe3 pairs at 2.48 Å and none of the Co2–Fe1 pairs at 2.51 Å", "energy_meV_per_magnetic_atom": 112}, {"order": "spins opposed in none of the Co2–Fe2 pairs at 2.46 Å, none of the Co1–Fe2 pairs at 2.47 Å, none of the Co2–Fe3 pairs at 2.48 Å and all of the Co2–Fe1 pairs at 2.51 Å", "energy_meV_per_magnetic_atom": 146}, {"order": "spins opposed in all of the Co2–Fe2 pairs at 2.46 Å, all of the Co1–Fe2 pairs at 2.47 Å, none of the Co2–Fe3 pairs at 2.48 Å and none of the Co2–Fe1 pairs at 2.51 Å", "energy_meV_per_magnetic_atom": 208}]}, "ground_state": {"method": "r²SCAN", "program": "dft", "energy_above_hull_meV_per_atom": 19}, "notes_on_the_results": {"notes": ["By their coarse meshes of k-points, the list's energies can be several meV off.", "The opposed moments on Ti are too small to count in the order's name, and over 0.5 μB they would make it ferrimagnetic.", "This is the lowest state found from 36 collinear starts. The list's distances and energies, per Fe or Co atom, are from rougher runs with fewer k-points, on the structure relaxed from parallel spins. With the two compared states relaxed and with the full k-points, the best other state lies 105 meV per Fe or Co atom higher. The list leaves out further states, from +176 up."]}}